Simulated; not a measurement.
{"formula": "Ra2PaTiO6", "space_group": "Fm-3m", "property": "electric field gradients and quadrupole couplings", "method": {"name": "r²SCAN", "program": "dft", "known_error": "In our tests on 74 crystals, none a known magnet or with a U, 83 quadrupole couplings lay typically 10% from the measured ones, but small ones can be far off, and in four salts with nearly degenerate d orbitals Fe's Mössbauer splittings were mostly 1.6 to 3 times too large."}, "notes": ["The gradients are for atoms at rest. Vzz is the tensor's principal value of largest size. A coupling is the size of eQVzz/h, for the isotope's tabulated quadrupole moment Q (Stone, IAEA, INDC(NDS)-0833, 2021).", "Spin–orbit coupling is left out, which can move the gradients at and beside Pa. In our tests it moved some heavy elements' by next to nothing, and Bi's in Bi₂Se₃ by over half.", "We haven't compared a gradient at Ra with measurement, so the known error doesn't cover it.", "The remaining notes are on the crystal's structure and ground state.", "Nearly all the compounds of Ra from which the hull is built are copies of like elements' compounds, so a missing competing phase is likelier than usual.", "Few compounds of Pa have been made, so a missing competing phase is likelier than usual.", "r²SCAN can choose the wrong magnetic order, or give one to a crystal that really has none."], "caution": "The crystal's structure or ground state is in some doubt; see the notes after the results.", "structure": {"cell": {"a": 8.554}, "sites": [["Ra", "8c", 0.25, 0.25, 0.25], ["Pa", "4a", 0, 0, 0], ["Ti", "4b", 0.5, 0.5, 0.5], ["O", "24e", 0.2562, 0, 0]], "relaxed_in": "r²SCAN", "starting_structure": "a guess, made by putting other elements into another crystal's structure, with its cell estimated from like compounds, by learned potentials and a fit to DFT's volumes"}, "values": {"sites": {"Ra": {"Vzz_1e21_V_per_m2": -1.95, "asymmetry": 0.0}, "Pa": {"Vzz_1e21_V_per_m2": null}, "Ti": {"Vzz_1e21_V_per_m2": 2.68, "asymmetry": 0.0, "isotope": "49Ti", "quadrupole_coupling_size_MHz": 16.0, "highest_NQR_line_MHz": 3.43}, "O": {"Vzz_1e21_V_per_m2": -0.62, "asymmetry": 0.13, "Vzz_axis": "along ⟨100⟩", "isotope": "17O", "quadrupole_coupling_size_MHz": 0.386, "highest_NQR_line_MHz": 0.115}}}, "ground_state": {"method": "r²SCAN", "program": "dft", "energy_above_hull_meV_per_atom": 0, "magnetic_order": "ferromagnetic", "kind_of_order_is_decided_in_this_method": false}, "notes_on_the_results": {"notes": ["In 10²¹ V/m², Vzz comes out as +9.31 (asymmetry 0.00) at Pa. That isn't given as a value, since the f shell may be partly filled, and this calculation can't be relied on for which of its orbitals are filled.", "Among the atoms of O, Vzz lies along 3 different directions.", "By Löwdin's projections, O's p orbital along the axis of Vzz holds 1.65 electrons, and the two across it 1.62 each on average. These counts move charge from anions to cations, so they compare only between sites with like neighbours, and to about 0.03 electron. In our tests an imbalance of under 0.2 electron followed the gradient poorly.", "The gradients are those of the magnetic state, whose order, uneven filling of the orbitals or slight distortion can give a site a gradient or an asymmetry that the structure's symmetry forbids. Where it makes a site's atoms differ, the largest is given. Vzz runs from −0.62 to −0.28 at O. An NQR line leaves out the hyperfine field of that order, which would split it.", "The remaining notes are on the crystal's structure and ground state.", "The magnetic order is undecided, since the lowest states are too close to rank with confidence.", "The gap depends on the order: in r²SCAN and on the same k-points, another state, with opposed spins and no net moment, has a gap that is 0.06 eV wider.", "A distortion to a lower symmetry strains the crystal by up to 1.1% and shifts atoms by up to 0.06 Å, which is averaged out in the structure that is given.", "Without a U, the gap in r²SCAN of a compound with moments on an open d shell can be several times too narrow."]}, "run_times": {"this_property": ["r²SCAN single point with electric field gradients (20 atoms, 108 k-points, spin-polarised): 95 s on 4 vCPUs (Intel Xeon).", "r²SCAN single point (20 atoms, 108 k-points, spin-polarised): 96 s on 4 vCPUs (Intel Xeon).", "Together these used 13 vCPU-minutes."]}}